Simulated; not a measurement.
{"formula": "CoRh2Ir8", "space_group": "C2/m", "property": "magnetic ground state among collinear orders", "method": {"name": "r²SCAN", "program": "dft", "known_error": "On metals of V to Ni other than oxides and halides in our tests, it told rightly whether a magnet has a net moment or is an antiferromagnet in 82 of 96, made strong magnets' net moments 14% too large on average, and gave moments to 13 of 22 that have no magnetic order. Its competing phases and elements may have used any of our builds. Put on one zero, their energies agreed within 0.13 meV per atom in nine of ten, but about one magnetic run in fifty ended in another state."}, "notes": ["The moments are spins alone, and a site's is that within a sphere whose radius is about 0.4 of its atom's shortest bond.", "A label such as Ir1 counts that element's sites, in the structure's order.", "The values with spin–orbit coupling rest on a further run, with no atom moved and the spins started along c. All the others leave it out.", "r²SCAN puts the magnetic metals Cr, Fe and Co too low in energy beside many of their compounds, so one that has been made can seem unstable, most of all where that element is among its competing phases.", "Plain r²SCAN's moments in the antiferromagnetic metals that we tested were about right where the measured ones are large, but 1 to 2 μB too high where those are about 2 μB or less. Plain r²SCAN also gives moments, small or large, to many metals that have no magnetic order."], "caution": "Some of these results are doubtful; see the notes after them.", "structure": {"cell": {"a": 13.746, "b": 3.814, "c": 6.027, "beta": 105.22}, "sites": [["Co", "2a", 0, 0, 0], ["Rh", "4i", 0.2721, 0, 0.3611], ["Ir", "4i", 0.0902, 0, 0.4543], ["Ir", "4i", 0.1801, 0, 0.9068], ["Ir", "4i", 0.3648, 0, 0.8204], ["Ir", "4i", 0.4559, 0, 0.2693]], "relaxed_in": "r²SCAN", "starting_structure": "a calculated one from the Alexandria database"}, "values": {"magnetic_order": "antiferromagnetic", "kind_of_order_is_decided_in_this_method": true, "net_moment_μB_per_formula_unit": 0.0, "site_moments_μB": {"Co": [1.97, -1.97], "Rh": [0.03, -0.03], "Ir1": [0.11, -0.11], "Ir2": [0.14, -0.14], "Ir3": [0.06, -0.06], "Ir4": [0.06, -0.06]}, "with_spin_orbit": {"sizes_of_spin_moments_μB": {"Co": 1.94}}, "without_it_on_the_same_k_points": {"sizes_of_spin_moments_μB": {"Co": 1.98}}, "list_of_orders": [{"order": "the ground state's order (spins opposed in none of the Co–Co pairs at 3.81 Å, all at 6.03 Å and half at 7.13 Å)", "energy_meV_per_magnetic_atom": -24}, {"order": "spins opposed in none of the Co–Co pairs at 3.81 Å, all at 6.03 Å and all at 7.13 Å", "energy_meV_per_magnetic_atom": -16.9}, {"order": "spins opposed in all of the Co–Co pairs at 3.81 Å, all at 6.03 Å and 1/4 at 7.13 Å", "energy_meV_per_magnetic_atom": -9.3}, {"order": "spins opposed in none of the Co–Co pairs at 3.81 Å, none at 6.03 Å and half at 7.13 Å", "energy_meV_per_magnetic_atom": -5.4}, {"order": "parallel spins", "energy_meV_per_magnetic_atom": 0}]}, "ground_state": {"method": "r²SCAN", "program": "dft", "energy_above_hull_meV_per_atom": 14}, "notes_on_the_results": {"notes": ["By their coarse meshes of k-points, the list's energies can be several meV off.", "Spins are parallel out to 3.81 Å, and opposed in all of the Co–Co pairs at 6.03 Å and in half at 7.13 Å. The spins form alternating (001) layers, 5.8 Å apart.", "This is the lowest state found from seven collinear starts. The list's distances and energies, per Co, are from rougher runs with fewer k-points, on the structure relaxed from parallel spins. With the two compared states relaxed and with the full k-points, this state lies 26 meV per Co below parallel spins. The list leaves out further states, from +3.9 up."]}}